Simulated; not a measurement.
{"subject": "Segregation of Cu in place of Ir to the Σ3 (111)[1-10] symmetric tilt boundary of IrAl (CsCl type)", "series": ["Guests in place of Ir at the Σ3 (111)[1-10] symmetric tilt boundary of IrAl (CsCl type), in which the guest changes", "Cu in place of Ir at the grain boundaries of IrAl (CsCl type), in which the boundary changes"], "method": "Plane-wave PAW r²SCAN, at a cutoff of 570 eV, with no spin–orbit coupling, zero-point energy or entropy. The periodic cell has 128 sites and one guest for every 0.62 nm² of the boundary, 8.5 Å from its images. Its size is fixed, and its second boundary, whose atoms are held, is 14.5 Å away. The learned potential PET-MAD proposed forms at the boundary from 24 starts. r²SCAN relaxed 2 of those forms, mostly the likeliest to be lowest. The perfect crystal, in a cell of 128 sites, was searched likewise. Throughout, the perfect crystal included, the guest replaces one Ir atom. It may prefer another sort of site, which isn't compared here. A guest beside a vacancy wasn't tried, and a large one may lie lower there. Relaxations ran to 0.015 eV/Å, looser than the program's default, on 6 k-points with a Gaussian smearing of 0.25 eV. Each energy is a single point on 32 k-points, at a smearing of 0.15 eV, with a search for lower electronic states, extrapolated to no smearing. In those the program solves a few k-points and interpolates to the rest, which isn't its default, and the search's trials take a coarser mesh. The other cells' meshes are about as dense. The other methods are such single points on r²SCAN's lowest structures, scaled to their own volume of IrAl: PBEsol (360 eV, lengths × 0.9984) and RPBE (360 eV, lengths × 1.0128). Neighbours are an element's atoms up to 1.25 times as far as its nearest. A segregation energy is a form's energy less that of the guest's lowest form in the perfect crystal, so a negative one means that the boundary binds it. Whether the guest would dissolve or precipitate isn't tested.", "known_errors": "In our tests on 6 cases in conducting compounds, twice the area moved the lowest segregation energy by 0.03 eV on average (3% of the mean size, and at most 0.05 eV), and the change in the work of separation by 0.02 eV on average (2% of the mean size, and at most 0.03 eV). Harder searches on other potentials found a form over 0.05 eV lower, in the bulk or at the boundary, in 1 of 20 random cases, and on the faces in 1 of 20. The wider cells were of NiAl, RuAl and TiN, the searches were in those, ZrN and TaN, and neither had a silicide or an antisite. Perfect IrAl is barely stable against vacancies, and in r²SCAN slightly unstable. ", "lab_check": "Too few measurements could be compared to pass or fail our segregation energies in conducting compounds. Against the only one, a loosely measured free energy in NiAl, r²SCAN bound the guest too strongly, by 438% of the measured size.", "clean_boundary": {"method": "r²SCAN", "crystal": "CsCl type", "sigma": 3, "disorientation_deg": 60.0, "energy_J_m2": 1.556, "excess_volume_A": 0.63, "work_of_separation_J_m2": 3.53, "roomiest_hole_radius_A": 2.11, "roomiest_hole_radius_in_the_bulk_A": 1.67, "repeat_in_coincidence_cells": 1, "found_by": "A search of 949 trials on interatomic potentials, ranked by the learned PET-MAD, varied the grains' slide, the boundary's number of atoms and its repeat, at the crystal's composition. r²SCAN relaxed the lowest candidates, and this is the lowest of those that ended soundly, or the simplest that ties with it."}, "in_the_perfect_crystal": [{"form": "in place of Ir", "r²SCAN": {"site_without_the_guest": {"neighbours": "8 Al at a mean 2.59 Å and 6 Ir at a mean 2.99 Å", "Voronoi_volume_A3": 13.4}, "guest_to_neighbours_A": {"Al": [2.54, 2.54, 2.54, 2.54, 2.54, 2.54, 2.54, 2.54], "Ir": [3.0, 3.0, 3.0, 3.01, 3.01, 3.01]}, "guest_Voronoi_volume_A3": 12.9, "largest_move_of_the_host_A": 0.05, "guest_Bader_charge_e": -0.73}}], "at_the_boundary": [{"form": "in place of Ir, 1.3 Å from the plane (the roomiest site)", "such_places_per_nm2": 12.88, "r²SCAN": {"site_without_the_guest": {"neighbours": "7 Al at a mean 2.62 Å and 4 Ir at a mean 2.87 Å", "Voronoi_volume_A3": 14.3}, "guest_to_neighbours_A": {"Al": [2.44, 2.56, 2.56, 2.56, 2.77, 2.77, 2.77], "Ir": [2.54, 2.88, 2.88, 2.88]}, "guest_Voronoi_volume_A3": 14.1, "largest_move_of_the_host_A": 0.08, "guest_Bader_charge_e": -0.76, "segregation_energy_eV": -0.51}}, {"form": "in place of Ir, 3.0 Å from the plane (the tightest site)", "such_places_per_nm2": 12.88, "r²SCAN": {"site_without_the_guest": {"neighbours": "8 Al at a mean 2.65 Å and 6 Ir at a mean 2.97 Å", "Voronoi_volume_A3": 13.9}, "guest_to_neighbours_A": {"Al": [2.59, 2.59, 2.59, 2.63, 2.63, 2.63, 2.67, 2.85], "Ir": [2.87, 2.87, 2.87, 3.07, 3.08, 3.08]}, "guest_Voronoi_volume_A3": 13.9, "largest_move_of_the_host_A": 0.08, "guest_Bader_charge_e": -0.36, "segregation_energy_eV": 0.24}}], "lowest_form": {"segregation_energy_eV": {"r²SCAN": -0.51, "PBEsol": -0.52, "RPBE": -0.48}, "agreement": "The methods agree on the sign. In r²SCAN, PBEsol and RPBE the boundary binds the guest. They span 0.04 eV, or 8% of the largest."}, "cohesion": {"method": "The cell is parted at the weakest cut that was found for the clean boundary (others may be as weak) by 13 Å of vacuum, with a dipole correction, and relaxed. The change in the work of separation is the guest's energy on the faces less that in its lowest form at the boundary (Rice and Wang's measure), so a positive one strengthens it and a negative one embrittles it. This is ideal brittle parting, with no plasticity, and it matters only as far as the guest gathers there. r²SCAN relaxed 2 of the potential's forms on the faces.", "lab_check": "Too few measurements could be compared to pass or fail our changes to cohesion in conducting compounds. r²SCAN had the right sign for 0 of 2 guests that mechanical tests find to strengthen NiAl's boundaries, or for 2 of 2 with the guest left where the cut finds it. No other compound was checked.", "doubts": ["Some of these results are doubtful; see the notes after them."], "with_the_guest_in_its_lowest_form_on_or_just_under_either_face": {"form": "in place of Ir, in the outermost plane of a face", "r²SCAN": {"site_without_the_guest": {"neighbours": "4 Al at a mean 2.49 Å and 3 Ir at a mean 2.85 Å"}, "guest_to_neighbours_A": {"Al": [2.33, 2.55, 2.55, 2.55], "Ir": [2.78, 2.78, 2.78]}, "largest_move_of_the_host_A": 0.05, "guest_Bader_charge_e": -0.54, "change_in_work_function_eV": -0.26, "segregation_energy_eV": -1.96}, "change_in_work_of_separation_eV_per_guest": {"r²SCAN": -1.44, "PBEsol": -1.42, "RPBE": -1.28}, "at_this_coverage": {"r²SCAN": {"J_m2": -0.37, "percent_of_the_clean_work": -10.5}}, "agreement": "The methods agree on the sign. In r²SCAN, PBEsol and RPBE it lowers the work of separation of the boundary. They span 0.16 eV, or 11% of the largest."}, "with_the_guest_left_where_that_cut_finds_it": "the same form", "notes_on_the_results": {"doubts": ["Relaxed again without the guest, the host of the lowest form on the faces ends in another form, 0.33 eV below the clean parted cell in r²SCAN. The guest's energies there count from that host. If it takes that form only once the guest has gone, they're too high by as much.", "In r²SCAN, on the faces, the cell without the guest is magnetic, which may be an artefact.", "So its faces are metastable, and the value of a guest that disturbs them is unsure by up to about 0.3 eV."]}}, "structure": {"about": "The lowest form at the boundary, relaxed in r²SCAN, in Å, from the guest outwards. The boundary is normal to z.", "cell": [[8.467, 0.0, 0.0], [4.234, 7.333, 0.0], [0.0, 0.0, 28.918]], "atoms": "Cu 0.00 0.00 0.00; Al 0.00 0.00 -2.44; Ir 0.00 0.00 2.54; Al 2.14 1.24 -0.66; Al 0.00 -2.47 -0.66; Al -2.14 1.24 -0.66; Al -2.09 -1.21 1.35; Al 2.10 -1.21 1.35; Al 0.00 2.42 1.35; Ir -2.09 -1.20 -1.58; Ir 0.00 2.41 -1.58; Ir 2.09 -1.21 -1.58; Al 0.00 -2.43 3.25; Al -2.10 1.22 3.25; Al 2.10 1.22 3.25; Ir 2.11 1.22 -3.32; Ir 0.00 -2.44 -3.33; Ir -2.11 1.22 -3.33; Ir 2.13 3.66 0.04; Ir 4.23 0.01 0.04; Al 0.00 2.44 -4.15; Al 2.12 -1.22 -4.15; Al -2.12 -1.22 -4.15; Al -4.23 -0.01 -2.45; Al -2.13 -3.66 -2.45; Ir -2.12 -1.22 4.27; Ir 2.12 -1.22 4.27; Al -4.23 -2.44 -0.61; Ir 0.00 2.45 4.27; Ir -2.12 -3.66 2.61; Ir -4.23 0.00 2.61; Ir 0.00 0.00 -5.04; Al 0.00 0.00 5.06; Al 4.24 2.45 1.33; Ir 4.23 2.44 -1.66; Al -4.23 -2.44 3.27; Ir -4.23 -2.44 -3.32; Al 2.11 1.22 -5.90; Al 0.00 -2.44 -5.90; Al -2.12 1.22 -5.90; Al 4.23 2.44 -4.17; Ir 0.00 -2.44 5.97; Ir 2.11 1.22 5.96; Ir -2.11 1.22 5.97; Ir 4.23 2.45 4.27; Ir 2.12 3.67 -5.04; Ir 4.23 0.00 -5.04; Al 4.23 0.01 5.10; Al 2.12 3.67 5.10; Ir 2.12 -1.22 -6.75; Ir 0.00 2.45 -6.75; Ir -2.12 -1.22 -6.75; Al 2.12 -1.22 6.80; Al 0.00 2.44 6.80; Al -2.12 -1.22 6.80; Ir 6.34 3.66 0.04; Al 0.00 0.00 -7.64; Al -4.23 -2.44 -5.90; Ir 0.00 0.00 7.68; Ir -4.23 -2.44 5.98; Al -6.34 -3.66 -2.45; Ir -6.35 -3.66 2.61; Ir 4.23 2.44 -6.75; Al 4.23 2.45 6.79; Al 4.23 0.00 -7.64; Al 2.11 3.67 -7.64; Ir 4.23 0.00 7.69; Ir 2.12 3.67 7.69; Ir 2.11 1.22 -8.47; Ir 0.00 -2.44 -8.47; Ir -2.12 1.22 -8.47; Al 2.12 1.22 8.54; Al 0.00 -2.44 8.54; Al -2.12 1.22 8.54; Ir 6.35 3.67 -5.04; Al 6.35 3.67 5.10; Al 2.11 -1.22 -9.35; Al 0.00 2.44 -9.35; Al -2.12 -1.22 -9.35; Ir 2.12 -1.22 9.39; Ir 0.00 2.44 9.39; Ir -2.12 -1.22 9.40; Ir -4.24 -2.45 -8.47; Al -4.23 -2.44 8.54; Ir 0.00 0.00 -10.16; Al 0.00 0.00 10.28; Al 4.23 2.44 -9.35; Al 6.35 3.67 -7.64; Ir 4.23 2.44 9.40; Ir 6.35 3.67 7.69; Ir 4.23 0.00 -10.16; Ir 2.11 3.67 -10.16; Al 4.23 0.00 10.28; Al 2.12 3.67 10.28; Ir 2.11 1.22 11.11; Ir 0.00 -2.44 11.11; Ir -2.12 1.22 11.11; Al 2.11 1.22 -11.18; Al 0.00 -2.44 -11.18; Al -2.12 1.22 -11.18; Ir 2.11 -1.22 -11.85; Ir 0.00 2.44 -11.85; Ir -2.12 -1.22 -11.85; Ir -4.24 -2.44 11.11; Al -4.24 -2.44 -11.18; Al 2.11 -1.22 11.99; Al 0.00 2.44 11.99; Al -2.12 -1.22 11.99; Ir 6.35 3.67 -10.16; Al 6.35 3.67 10.28; Ir 0.00 0.00 12.81; Ir 4.23 2.44 -11.85; Al 4.23 2.44 11.99; Al 0.00 0.00 -13.14; Ir 4.23 0.00 12.81; Ir 2.11 3.67 12.81; Al 2.11 3.67 -13.14; Al 4.23 0.00 -13.14; Al 2.11 1.22 13.82; Al 0.00 -2.44 13.82; Al -2.12 1.22 13.82; Ir 2.11 -1.22 -14.43; Ir 0.00 2.44 -14.43; Ir -2.12 -1.22 -14.43; Al -4.24 -2.44 13.82; Ir 6.35 3.67 12.81; Al 6.35 3.67 -13.14; Ir 4.23 2.44 -14.43"}, "run_times": ["relaxations with the learned potential PET-MAD, which propose the guest's sites, 3 runs (128 atoms): 71 to 101 s each on 16 vCPUs (AMD EPYC).", "r²SCAN relaxation, 6 runs (128 atoms): 139 to 363 s each on 8 vCPUs (AMD EPYC).", "r²SCAN single point, with a search for lower electronic states, in the DFT code, 4 runs (128 atoms): 34 to 85 s each on one H200.", "r²SCAN single point, with a search for lower electronic states, in the DFT code, 3 runs (128 atoms): 421 to 935 s each on 16 vCPUs (AMD EPYC).", "PBEsol stresses of the perfect crystal, for its lattice, in the DFT code (2 atoms): 8 s on 16 vCPUs (AMD EPYC).", "PBEsol single point, with a search for lower electronic states, in the DFT code, 4 runs (128 atoms): 59 to 278 s each on 16 vCPUs (AMD EPYC).", "RPBE stresses of the perfect crystal, for its lattice, in the DFT code (2 atoms): 8 s on 16 vCPUs (AMD EPYC).", "RPBE single point, with a search for lower electronic states, in the DFT code, 4 runs (128 atoms): 64 to 531 s each on 16 vCPUs (AMD EPYC, Intel Xeon).", "r²SCAN relaxation (128 atoms): 13 s on one H100.", "r²SCAN relaxation, 2 runs (128 atoms): 12 to 14 s each on one H200.", "r²SCAN relaxation (128 atoms): 224 s on 16 vCPUs (AMD EPYC).", "r²SCAN single point, with a search for lower electronic states, in the DFT code (128 atoms): 57 s on one H100.", "PBEsol single point, with a search for lower electronic states, in the DFT code, 3 runs (128 atoms): 21 to 25 s each on one H200.", "RPBE single point, with a search for lower electronic states, in the DFT code, 3 runs (128 atoms): 21 to 24 s each on one H200."]}